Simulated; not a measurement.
{"formula": "HfZrO4", "space_group": "Cmmm", "property": "point defect", "of": {"defect": "F on O's site", "site": ["O", "4g", 0.3043, 0, 0]}, "method": {"name": "r²SCAN supercell at one k-point, searched from several starting structures in PBEsol, corrected for its size, and set against HSE06's band edges, with the energies of the states that are stable or nearly so from a larger supercell of 144 atoms", "program": "VASP 6.6.1, with our DFT code for the band edges and the permittivity, and pydefect 0.10.1 for the correction", "known_error": "Twenty donors' levels were 0.15 eV from measured ones on average, but the seven deeper than 0.1 eV were 0.4 off and the worst 1.4; formation energies were 0.5 eV off for Schottky and Frenkel pairs, nearly all in halides, and a like calculation of neutral oxygen vacancies was 0.8 eV off; those tests had no larger supercell."}, "notes": ["Only the nearest neighbours are listed, so longer bonds may be left out. An element's sites are numbered in the order in which the structure lists them. HSE06 often makes so wide a gap too narrow, by a few tenths of an eV or, in the widest, by over 2 eV, so levels may lie further from one edge or both than is given, and one just inside the true gap may be missed. The edges' error also passes into the formation energies of charged states, and of those with a shallow or localised carrier.", "The remaining notes are on the crystal's structure and ground state.", "The gap in r²SCAN is typically 20 to 30% too narrow, by our tests."], "caution": "Some of these results are doubtful; see the notes after them.", "values": {"host_band_gap_eV": 5.3, "stable_charges": [1, 0], "further_charges_may_be_stable": true, "transition_levels": [{"charges": "+1/0", "above_valence_band_eV": 4.66, "below_conduction_band_eV": 0.63, "kind": "electron localised at the defect"}], "formation_energy_with_fermi_level_at_valence_band_top_eV": {"+1": -4.12, "0": 0.54, "-1": 5.87}, "formation_energy_with_fermi_level_in_mid_gap_eV": -1.48, "growth_for_these_energies": {"favours_the_defect": "most", "chemical_potentials_from_elements_at_0_K_eV": {"F": -4.96, "O": -5.42}, "in_equilibrium_with": ["the phases into which the crystal would decompose, in its place", "solid HfO₂ from the Materials Project", "solid ZrF₄ from the Materials Project", "solid ZrO (structure by analogy)"]}, "unpaired_electrons": {"+1": 0, "0": 1}, "capture_of_a_carrier": {"charge_before": 0, "captures": "hole", "zero_phonon_line_eV": 4.66, "relaxation_energy_eV": 0.91, "mean_phonon_energy_meV": 78, "huang_rhys_factor": 11.6, "classical_barrier_to_nonradiative_capture_eV": 3.88, "emission_peak_if_radiative_eV": 3.76, "emission_width_at_300_K_eV": 0.66}}, "structure": {"cell": {"a": 6.856, "b": 6.871, "c": 3.238}, "sites": [["Hf", "2a", 0, 0, 0], ["Zr", "2c", 0.5, 0, 0.5], ["O", "4g", 0.3043, 0, 0], ["O", "4j", 0, 0.1935, 0.5]], "relaxed_in": "r²SCAN", "starting_structure": "a calculated one from the Materials Project"}, "ground_state": {"method": "r²SCAN", "program": "our DFT code", "energy_above_hull_meV_per_atom": 52, "magnetic_order": "none"}, "notes_on_the_results": {"notes": ["Charges from +1 to −1 were calculated, in a supercell of 72 atoms whose images lie 9.7 Å apart. There, at one mean-value k-point, away from Γ, VASP relaxed 17 defect structures with PBEsol, and then, with r²SCAN, the best at each charge that the defect held. A relaxation stops, often at its first step in the second functional, once it is predicted to gain under 4 meV more in the first or 8 meV in the second, and that gain is counted. One that runs out of steps may have up to 50 meV left. The size correction (after Kumagai and Oba) uses a static permittivity of 27 to 32 by axis. Each of two sites of O had its own search through the charges. The numbers here are for the site O1, on which the defect costs least in r²SCAN, to within 0.05 eV, at a charge of 0.", "Aligned by the mean electrostatic potential, HSE06's valence-band top lies 0.70 eV below r²SCAN's, and its conduction-band bottom 0.43 eV above r²SCAN's, whose gap is 4.17 eV with the supercell's settings. These values leave out spin–orbit coupling, which hardly changes the ground state's gap. Unless it is said below, a deep level stays put while those edges move, so its depth changes by that edge's shift.", "With r²SCAN, VASP also relaxed the states that are stable or nearly so in a larger supercell, of 144 atoms whose images lie 13.7 Å apart, and corrected them likewise. That changed their energies by −0.02 eV at +1, +0.06 eV at 0 with the electron trapped and −0.03 eV at −1. The results include those changes, while the structures, the relaxation that follows a capture and any other state's energy are the first cell's. Counting from the valence-band top, the first cell alone gave (+1/0) at 4.58 eV.", "At the level (+1/0) the electron is localised on and around one Zr (one with 1 F and 5 O neighbours). Its energy is taken from the orbital that it fills, in the distorted cell with that orbital empty, since r²SCAN would spread it out, and moves with the conduction-band bottom from r²SCAN to HSE06. It isn't known whether the defect can turn negative, since no starting structure put a second electron into the first one's distortion.", "At a charge of +1, it has 1 Hf at 2.21 Å and 2 Zr at 2.27 Å, where O had 1 Hf at 2.09 Å and 2 Zr at 2.10 Å. At a charge of 0 the defect has the localised electron. 49% of its orbital is on one Zr, with 29% on another Zr nearby. The first Zr's 5 bonds to O, of 1.99 to 2.10 Å, lengthen by between 0.01 and 0.10 Å, and its bond to F, of 2.27 Å, lengthens by 0.03 Å.", "At a charge of −1 it or the atoms near it can rearrange, but the best such structure that was found misses being stable by 0.03 eV where it comes nearest: it has 1 Hf at 2.15 Å and 2 Zr at 2.24 Å, where O had 1 Hf at 2.09 Å and 2 Zr at 2.10 Å, and lies 0.5 Å off the site.", "These energies put the crystal 52 meV per atom above its competing phases of other formulas, so it is taken as level with them, which narrows the chemical potentials' range or fixes them.", "At a charge of 0 the defect can capture a hole from the valence-band top, which frees 4.66 eV. The atoms then move, by 1.6 amu^½ Å in mass-weighted distance, and give 0.91 eV to phonons, so the emission peaks at 3.76 eV. Of that relaxation, 0.35 eV is the correction for the cell's size, mostly for the ions' polarisation beyond it. The motion and its forces are only those within the cell. By the forces that set off that motion, the phonons' mean energy is 78 meV, and so the Huang–Rhys factor is 12. That makes the band 0.63 eV wide at half its height in the cold, and 0.66 eV at 300 K. The two states' parabolas cross 3.9 eV up, which is the classical barrier to capture without light. Any error in HSE06's gap passes into these energies. Stiff modes rule the phonons' mean energy, so the Huang–Rhys factor is a lower bound. The hole is taken from its band's edge, though by this method it first traps itself in this crystal, by 0.34 eV, which would lower the zero-phonon line by as much. In our tests in GaN, this method's emission peaks were 0.15 to 0.9 eV too low.", "The levels on the other site are only for information, and are from r²SCAN's energies in the first supercell, counted from HSE06's valence-band top. On O2 it costs 0.04 eV less in mid-gap, and has (+1/0) at 4.82 eV.", "By this method an electron also traps itself in the perfect crystal, by 0.37 eV, so no more than the rest of its depth binds it to the defect.", "F₂ and O₂ are taken as no richer than at 1000 K and 1 bar, and all else is at 0 K. With the Fermi level less than 4.12 eV above the valence-band top its energy is below zero, so it would form until it had pushed the Fermi level back. No growth is in equilibrium with so unstable a crystal. Its own atoms' chemical potentials are on average 0.05 eV higher than those that are used, and one element's may be several times that, which would shift the formation energies, but not the levels.", "The remaining notes are on the crystal's structure and ground state.", "Another structure of this formula, one from the Materials Project in space group I4_1md, lies 15 meV per atom below the crystal."]}, "run_times": {"this_property": ["Our DFT code, r²SCAN single point (6 atoms, 128 k-points): 6 s on 4 vCPUs (AMD EPYC).", "Our DFT code, HSE06 single point (6 atoms, 64 k-points): 6 s on 16 vCPUs (AMD EPYC).", "Our DFT code, r²SCAN single point with band energies (6 atoms, 216 k-points, bands at 4 k-points): 4 s on 4 vCPUs (AMD EPYC).", "Our DFT code, r²SCAN DFPT Γ-point phonons, permittivity and Born charges with their ground state (6 atoms, 128 k-points, 128-point k-mesh for the density and further k-points of its own for the field's response): 28 s on 4 vCPUs (AMD EPYC).", "pydefect, finite-size charge corrections, 26 runs: 2 to 4 s each on 4 vCPUs, summing to 56 s.", "Its runs, timed or not, include those on the perfect crystal, and any on an element, but not those behind its hull of competing phases."]}}